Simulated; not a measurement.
{"formula": "Ru2TiSn", "space_group": "Fm-3m", "property": "surface energy and band edges", "of": {"face": "(1 1 1)", "terminations": ["half a plane of Ru, with Ti at 0.90 Å beneath it as cut", "half a plane of Ru, with Sn at 0.90 Å beneath it as cut"]}, "method": {"name": "r²SCAN on a slab, with HSE06 for the band edges that are marked so", "program": "dft", "known_error": "We haven't tested such a face's values against measurement."}, "notes": ["The surface stress is rough: in our test on one face of a metal, it went from 0.8 to 1.9 N/m with the mesh and the thickness.", "The cut leaves half of one plane on each side, and a face that ends in a whole plane can have very different values.", "The cut breaks 17.7 Ru–Sn (2.71 Å), 17.7 Ru–Ti (2.71 Å) and 17.7 Ti–Sn (3.13 Å) bonds per nm², besides 17.7 Ru–Ru (3.13 Å) contacts, for the two new faces together.", "The slab's two sides differ, so its energy and stress are their means, and any pair of numbers is in the order of the terminations.", "The slab is bare and stoichiometric. A learned potential (PET-OMat) chose its cut and starting positions, from which r²SCAN relaxed it, with its middle held. A reconstruction may have been missed.", "The values leave out spin–orbit coupling.", "The remaining notes are on the crystal's structure and ground state.", "In an intermetallic compound, boride, carbide or silicide of a transition metal, the gap in r²SCAN can be too wide as well as too narrow."], "caution": "Some of these results are doubtful; see the notes after them.", "values": {"mean_surface_energy_J_per_m2": 2.74, "ionisation_energy_eV": null, "electron_affinity_eV": null, "mean_tensile_surface_stress_averaged_over_directions_N_per_m": 1.8, "outer_atoms_move_out_from_slab_middle_A": [{"Ru": -0.21}, {"Ru": -0.41}]}, "structure": {"cell": {"a": 6.252}, "sites": [["Ru", "8c", 0.25, 0.25, 0.25], ["Ti", "4a", 0, 0, 0], ["Sn", "4b", 0.5, 0.5, 0.5]], "relaxed_in": "r²SCAN", "starting_structure": "a calculated one from the Materials Cloud three-dimensional crystals database, as copied in the data set Massive Atomic Diversity", "slab": {"atoms": 48, "thickness_A": 21.7, "surface_cell": {"a": 4.42, "b": 7.66, "gamma": 90.0}}}, "ground_state": {"method": "r²SCAN", "program": "dft", "energy_above_hull_meV_per_atom": 0, "magnetic_order": "none"}, "notes_on_the_results": {"notes": ["Once relaxed, the slab seems to have an electric field inside, which tilts its levels from one face to the other. So its levels are unreliable, and aren't given as values.", "The slab has no gap, because its faces have states of their own or charge passes between them. Moments or a larger reconstruction could open a gap and lower the energy.", "Another cut of this face gives 2.83 J/m², as the mean of its two sides.", "Another cut of this face gives 2.74 J/m²."]}, "run_times": {"this_property": ["The learned potential PET-OMat, first guess at the structure, which DFT may not use (4 atoms): 11 s on 4 vCPUs (Intel Xeon).", "The learned potential PET-OMat, screening and relaxations of candidate slabs, 3 runs (at most 128 atoms): from 24 s (1 face) to 77 s (8 faces) on 16 vCPUs, summing to 2.2 min.", "r²SCAN relaxation in a fixed cell, 17 runs (cell with vacuum): from 9 s (28 atoms, 20 k-points, 4 steps) to 4.7 min (48 atoms, 45 k-points, 7 steps) on 16 vCPUs, summing to 15 min.", "r²SCAN relaxation in a fixed cell (16 atoms, 25 k-points, cell with vacuum, 6 steps): 20 s on 4 vCPUs (AMD EPYC).", "r²SCAN single point, 18 runs: from 16 s (16 atoms, 169 k-points, cell with vacuum) to 4.3 min (48 atoms, 104 k-points, cell with vacuum) on 16 vCPUs, summing to 18 min.", "r²SCAN single point, 14 runs: from 8 s (4 atoms, 490 k-points) to 82 s (32 atoms, 15 k-points, cell with vacuum) on 4 vCPUs (AMD EPYC), summing to 6.9 min.", "HSE06 single point (4 atoms, 6×6×6 k-mesh): 5 s on 16 vCPUs (AMD EPYC).", "HSE06 single point with band energies (4 atoms, 6×6×6 k-mesh, bands at 2 k-points): 9 s on 16 vCPUs (Intel Xeon).", "r²SCAN single point with band energies, 2 runs (4 atoms, bands at 1 k-point): 4 s (6×6×6 k-mesh) and 5 s (7×7×7 k-mesh) on 4 vCPUs (AMD EPYC).", "HSE06 single point, 6 runs (cell with vacuum): from 51 s (16 atoms, 25 k-points) to 5.7 min (40 atoms, 16 k-points) on 16 vCPUs, summing to 15 min.", "Together these used 14 vCPU-hours.", "These runs were for 6 cuts of its faces together."]}}